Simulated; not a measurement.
{"material": "amorphous Hf₈₆Zr₈Al₆ oxide", "family": "amorphous high-κ oxides", "design": {"base": "Hf", "second": "Al", "second_percent": 6, "third": "Zr", "third_percent": 8, "fourth": null, "fourth_percent": 0, "nitrogen": 0}, "nominal_atomic_percent": {"Al": 2.02, "Hf": 28.96, "O": 66.33, "Zr": 2.69}, "method": "One cell of this glass, which learned potentials quenched from the melt and DFT then relaxed. One cell's values scatter about the glass's. Springs kept the hot anions from pairing. So fast a quench leaves more disorder than a real glass has, and the composition may really crystallise or unmix. VASP then calculated the cells in r²SCAN+rVV10 at one k-point, without spin. A cell counts as relaxed if no force is over 0.15 eV/Å. A learned potential proposes how the ions follow a strain or a field, and directions in which it slides are pinned. That can leave one cell's modulus a fifth too high. The moduli are Voigt's averages, an upper bound. Neighbours are counted within 1.32 times the cation's usual distance to its three nearest anions, and their means are over the cations. The mean bond length averages each kind of bond's median. The formation energy is from the elements' crystals and molecules, whose runs had their own cutoff and k-meshes, with no correction. The electrons' responses are plain r²SCAN's. The spectrum is of independent electrons on a finer mesh, with the empty bands raised by HSE06's shift. Tauc's line is fitted where α is 30,000 to 200,000 per cm, and no gap is given where it ends well below the cells' lowest transitions. The index is at 633 nm, from ε∞ in a finite field, with that spectrum's dispersion.", "check_against_measurements": {"summary": "Against measurements on dense films and bulk glasses of oxides and oxynitrides, this method's mean error, and its root-mean-square error in a change, were: density 1% low and 5% (45 cases); Young's modulus 18% low and 21% (29 cases); index 1% high and 3% (34 cases); dielectric constant κ 3% low and 37% (76 cases); Tauc gap 13% low and 23% (31 cases, and 1 with no value). Over amorphous materials of all sorts, they were 1% high and 2% for 50 bond lengths, and 1% high and 13% for 53 coordination numbers. No formation energy or thermal conductivity was compared.", "properties": {"density": {"bar": "met", "least_change_taken_as_resolved": "12%"}, "Young's modulus": {"bar": "missed, with an error in a change of 21% (23% among films), against a bar of 11% and 64% for predicting no change", "least_change_taken_as_resolved": "26%"}, "refractive index": {"bar": "missed, with an error in a change of 4.1% among films, against a bar of 3.5% and 19% for predicting no change", "least_change_taken_as_resolved": "7%"}, "dielectric constant κ": {"bar": "missed, with an error in a change of 37% (45% among films), against a bar of 15% and 90% for predicting no change", "least_change_taken_as_resolved": "57%"}, "Tauc gap": {"bar": "missed, with an error in a change of 23%, against a bar of 9% and 39% for predicting no change", "least_change_taken_as_resolved": "26%"}, "mean bond length": {"bar": "missed, with an error in a change of 2.7% among films, against a bar of 2% and 22% for predicting no change", "least_change_taken_as_resolved": "4%"}, "mean coordination number": {"bar": "missed, with an error in a change of 13% (15% among films), against a bar of 10% and 69% for predicting no change", "least_change_taken_as_resolved": "17%"}}}, "atoms_in_the_cell": {"Al": 2, "Hf": 29, "O": 67, "Zr": 3}, "density_g_per_cm3": 8.979, "youngs_modulus_gpa": 150.332, "mean_coordination": 6.235, "mean_bond_length_angstrom": 2.091, "formation_energy_ev_per_atom": -3.7, "static_dielectric_constant": 21.282, "refractive_index": 2.098, "tauc_gap_ev": 5.309, "bulk_modulus_gpa": 133.261, "shear_modulus_gpa": 57.292, "electronic_dielectric_constant": 4.272, "hse06_gap_between_levels_at_gamma_ev": 5.271, "failures": [], "structure_from_the_learned_potential": {"cubic_cell_side_angstrom": 10.695, "positions_angstrom": {"Al": [[4.503, 8.953, 2.617], [6.815, 0.303, 7.669]], "Hf": [[9.874, 3.518, 10.028], [4.757, 5.584, 6.043], [9.13, 8.875, 7.377], [2.856, 7.542, 7.696], [4.157, 5.222, 2.749], [5.952, 8.103, 8.808], [7.447, 7.841, 1.198], [6.943, 4.781, 0.173], [10.029, 0.259, 4.975], [8.785, 1.996, 2.225], [3.12, 2.446, 5.409], [6.984, 1.549, 4.879], [7.486, 8.914, 4.332], [2.465, 9.878, 5.278], [10.465, 5.479, 1.92], [3.672, 0.343, 8.228], [0.447, 1.438, 7.792], [4.082, 1.231, 2.615], [10.694, 8.71, 2.459], [9.287, 10.375, 10.24], [1.44, 6.127, 4.768], [1.386, 2.848, 2.794], [2.899, 6.971, 0.278], [5.964, 0.443, 0.22], [5.738, 3.187, 8.103], [8.124, 5.69, 7.552], [10.0, 3.761, 5.441], [0.041, 7.456, 9.825], [1.393, 4.54, 7.9]], "O": [[4.725, 7.419, 7.01], [3.423, 6.057, 4.432], [5.399, 9.924, 8.07], [4.54, 3.568, 6.396], [3.969, 2.386, 8.73], [4.011, 9.301, 4.271], [4.172, 7.368, 9.475], [10.563, 3.349, 1.39], [6.337, 9.095, 10.653], [7.506, 2.95, 3.397], [1.947, 8.618, 10.111], [7.528, 6.975, 4.687], [9.967, 1.478, 9.618], [1.322, 3.517, 4.765], [6.955, 6.683, 10.174], [4.052, 0.014, 10.235], [0.849, 7.208, 1.128], [2.377, 1.858, 1.168], [3.88, 7.32, 1.946], [1.084, 0.742, 5.934], [5.107, 1.68, 4.286], [7.412, 7.636, 7.47], [3.04, 9.918, 1.91], [10.285, 3.412, 7.808], [6.156, 5.174, 7.515], [6.435, 1.423, 9.174], [1.843, 7.834, 5.785], [10.48, 1.62, 3.289], [8.189, 0.359, 3.687], [3.51, 3.338, 3.127], [0.298, 5.388, 6.288], [1.807, 0.69, 9.058], [8.742, 8.72, 2.675], [9.711, 0.164, 7.053], [7.925, 9.947, 8.664], [9.083, 2.036, 5.505], [9.623, 4.532, 3.622], [8.258, 4.713, 5.841], [1.677, 6.351, 9.048], [9.163, 8.347, 0.2], [3.35, 5.01, 0.705], [6.021, 5.179, 1.915], [8.027, 0.578, 0.885], [9.723, 6.944, 8.097], [5.448, 10.535, 2.139], [8.368, 6.052, 1.874], [0.14, 10.242, 0.984], [2.662, 9.488, 7.381], [6.214, 8.251, 2.771], [1.987, 2.796, 7.13], [8.226, 3.274, 0.65], [5.37, 4.098, 9.929], [10.468, 9.264, 8.888], [1.569, 4.994, 2.719], [7.016, 10.297, 5.886], [3.694, 0.747, 6.252], [1.438, 3.614, 9.722], [6.726, 1.93, 6.841], [0.769, 9.721, 3.947], [9.307, 8.999, 5.353], [4.969, 2.14, 0.96], [5.628, 4.982, 4.332], [2.867, 5.563, 6.907], [0.106, 6.967, 3.52], [8.114, 4.322, 9.049], [10.131, 5.504, 10.529], [2.463, 1.189, 3.853]], "Zr": [[3.449, 3.155, 10.546], [7.533, 5.25, 3.691], [2.095, 10.488, 0.282]]}}, "structure_relaxed_by_dft": {"cubic_cell_side_angstrom": 10.674, "positions_angstrom": {"Al": [[4.487, 8.925, 2.611], [6.812, 0.311, 7.665]], "Hf": [[9.848, 3.499, 9.996], [4.748, 5.582, 6.014], [9.108, 8.849, 7.365], [2.85, 7.528, 7.661], [4.148, 5.21, 2.739], [5.944, 8.074, 8.785], [7.431, 7.833, 1.199], [6.942, 4.779, 0.169], [9.999, 0.253, 4.977], [8.779, 2.001, 2.226], [3.133, 2.453, 5.397], [6.977, 1.552, 4.878], [7.458, 8.893, 4.328], [2.448, 9.867, 5.264], [10.441, 5.458, 1.901], [3.681, 0.343, 8.201], [0.451, 1.441, 7.786], [4.083, 1.224, 2.623], [10.664, 8.678, 2.438], [9.269, 10.352, 10.23], [1.434, 6.084, 4.75], [1.393, 2.839, 2.789], [2.89, 6.94, 0.27], [5.955, 0.445, 0.226], [5.754, 3.207, 8.093], [8.121, 5.672, 7.515], [9.983, 3.721, 5.406], [0.046, 7.439, 9.803], [1.377, 4.54, 7.87]], "O": [[4.718, 7.412, 6.983], [3.421, 6.061, 4.412], [5.4, 9.905, 8.056], [4.539, 3.581, 6.391], [3.985, 2.381, 8.697], [4.003, 9.291, 4.265], [4.153, 7.379, 9.449], [10.55, 3.324, 1.378], [6.332, 9.077, 10.637], [7.491, 2.944, 3.391], [1.926, 8.598, 10.109], [7.488, 6.95, 4.682], [9.955, 1.466, 9.6], [1.346, 3.561, 4.769], [6.961, 6.676, 10.135], [4.044, 0.027, 10.218], [0.855, 7.162, 1.121], [2.379, 1.855, 1.18], [3.868, 7.295, 1.942], [1.077, 0.75, 5.924], [5.091, 1.691, 4.295], [7.403, 7.618, 7.438], [3.035, 9.883, 1.902], [10.252, 3.412, 7.793], [6.15, 5.197, 7.498], [6.435, 1.431, 9.164], [1.834, 7.818, 5.762], [10.453, 1.679, 3.358], [8.184, 0.366, 3.677], [3.502, 3.328, 3.141], [0.262, 5.372, 6.27], [1.813, 0.688, 9.037], [8.707, 8.701, 2.681], [9.699, 0.151, 7.051], [7.911, 9.921, 8.661], [9.031, 2.015, 5.536], [9.61, 4.51, 3.598], [8.24, 4.676, 5.808], [1.682, 6.33, 9.027], [9.179, 8.329, 0.239], [3.328, 4.986, 0.704], [6.013, 5.195, 1.9], [8.01, 0.584, 0.884], [9.706, 6.921, 8.082], [5.447, 10.504, 2.138], [8.362, 6.04, 1.855], [0.132, 10.252, 1.005], [2.654, 9.471, 7.373], [6.188, 8.221, 2.767], [1.985, 2.789, 7.124], [8.213, 3.275, 0.663], [5.348, 4.105, 9.916], [10.444, 9.247, 8.883], [1.57, 4.983, 2.717], [7.016, 10.287, 5.882], [3.678, 0.743, 6.229], [1.426, 3.587, 9.687], [6.693, 1.928, 6.831], [0.749, 9.705, 3.93], [9.275, 8.97, 5.344], [4.966, 2.137, 0.975], [5.611, 4.951, 4.31], [2.841, 5.558, 6.857], [0.105, 6.948, 3.506], [8.066, 4.289, 9.011], [10.094, 5.482, 10.491], [2.45, 1.188, 3.85]], "Zr": [[3.449, 3.132, 10.507], [7.516, 5.231, 3.676], [2.085, 10.474, 0.28]]}}, "run_times": ["melt and quench on the learned potential PET-MAD-S 1.6 (with VASP's single points, to correct its pressure), 6 runs (98 to 101 atoms): 4,024 to 8,072 s each on 4 vCPUs (AMD EPYC, Intel Xeon).", "r²SCAN+rVV10 relaxation in VASP, 6 runs (98 to 101 atoms): 285 to 1,090 s each on 16 vCPUs (AMD EPYC, Intel Xeon).", "r²SCAN response to a field in VASP, 4 runs (98 to 101 atoms): 1,479 to 1,903 s each on 16 vCPUs (AMD EPYC).", "r²SCAN+rVV10 force constants in VASP, 4 runs (98 to 101 atoms): 327 to 826 s each on 16 vCPUs (AMD EPYC).", "r²SCAN+rVV10 elastic constants in VASP, 6 runs (98 to 101 atoms): 812 to 1,308 s each on 16 vCPUs (AMD EPYC, Intel Xeon).", "HSE06 levels in VASP, 4 runs (98 to 101 atoms): 207 to 326 s each on 16 vCPUs (AMD EPYC).", "r²SCAN optical spectrum in VASP, 4 runs (98 to 101 atoms): 555 to 800 s each on 16 vCPUs (AMD EPYC, Intel Xeon)."]}